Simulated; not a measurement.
{"formula": "Ba2Au4In3Ge", "space_group": "P-4m2", "property": "Mössbauer parameters", "of": {"nucleus": "197Au"}, "method": {"name": "r²SCAN", "program": "dft", "known_error": "Those of linear gold(I) were 11 to 38% too small, and those of square-planar gold(III) up to 1.9 mm/s off, most of all where the measured one is near zero."}, "notes": ["Spin–orbit coupling is left out, which can move the gradients at and beside Au and In. In our tests it moved some heavy elements' by next to nothing, and Bi's in Bi₂Se₃ by over half.", "Where the asymmetry is near 1, the signs and Vzz's axis say little.", "The line was fitted to shifts from −1.47 to +2.45 mm/s, so one outside that range may be further off."], "caution": "Some of these results are doubtful; see the notes after them.", "values": {"sites": {"Au1": {"isomer_shift_mm_per_s": null, "quadrupole_splitting_mm_per_s": 0.95, "Vzz_1e21_V_per_m2": 8.93, "asymmetry": 0, "Vzz_axis": "along c"}, "Au2": {"isomer_shift_mm_per_s": null, "quadrupole_splitting_mm_per_s": 0.91, "Vzz_1e21_V_per_m2": 8.58, "asymmetry": 0, "Vzz_axis": "along c"}, "Au3": {"isomer_shift_mm_per_s": null, "quadrupole_splitting_mm_per_s": -0.34, "Vzz_1e21_V_per_m2": -2.91, "asymmetry": 0.82, "Vzz_axis": "at right angles to c"}}}, "structure": {"cell": {"a": 4.87, "c": 10.801}, "sites": [["Ba", "2g", 0, 0.5, 0.2525], ["Au", "1a", 0, 0, 0], ["Au", "1b", 0.5, 0.5, 0], ["Au", "2g", 0, 0.5, 0.6204], ["In", "1c", 0.5, 0.5, 0.5], ["In", "2g", 0, 0.5, 0.8769], ["Ge", "1d", 0, 0, 0.5]], "relaxed_in": "r²SCAN", "starting_structure": "a calculated one from the Alexandria database"}, "ground_state": {"method": "r²SCAN", "program": "dft", "energy_above_hull_meV_per_atom": 43, "magnetic_order": "none"}, "notes_on_the_results": {"notes": ["The parameters are for atoms at rest. Velocities are for the γ ray of 77.3 keV. The splitting has the sign of eQVzz, for the ground level's tabulated quadrupole moment Q of +547 mb (Stone, IAEA, INDC(NDS)-0833, 2021). A site's number counts its element's sites in the structure's order.", "At Au1 the isomer shift comes out as +4.15 mm/s.", "At Au2 the isomer shift comes out as +4.10 mm/s.", "At Au3 the isomer shift comes out as +3.80 mm/s.", "At Au3, a coarser mesh of k-points changes the quadrupole splitting by 0.02 mm/s.", "By Löwdin's projections in the DFT code, Au1's d orbitals hold 9.67 electrons, and dxy + dx²−y² − (dxz + dyz)/2 − dz² is −0.01, with z along the axis of Vzz; Au2's d orbitals hold 9.67 electrons, and dxy + dx²−y² − (dxz + dyz)/2 − dz² is −0.01, with z along the axis of Vzz; Au3's d orbitals hold 9.60 electrons, and dxy + dx²−y² − (dxz + dyz)/2 − dz² is +0.02, with z along the axis of Vzz. These counts move charge from anions to cations, so they compare only between sites with like neighbours, and to about 0.03 electron. A positive imbalance makes Vzz more positive, but uneven p orbitals, which aren't counted, often outweigh it.", "The isomer shift is against a source in Pt, from the density at the nucleus by a straight line that is fitted to the measured shifts of 12 sites. It misses those by nearly a fifth of their range, so the shift isn't given as a value."]}, "run_times": {"this_property": ["r²SCAN single point with electric field gradients (10 atoms, 1,568 k-points): 1.8 min on 4 vCPUs (Intel Xeon).", "r²SCAN single point with electric field gradients on a coarser k-mesh as a check (10 atoms, 726 k-points): 55 s on 4 vCPUs (Intel Xeon).", "r²SCAN single point (10 atoms, 384 k-points): 41 s on 4 vCPUs (AMD EPYC).", "Together these used 14 vCPU-minutes."]}}